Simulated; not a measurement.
{"material": "amorphous SiO₂/largely crystalline HfO₂ with an oxide layer of 50% Al and 50% Lu", "family": "dipole layers between amorphous silica and largely crystalline hafnia", "design": {"dopant": "Al", "codopant": "Lu", "share": 50}, "added_cations_1e14_per_cm2": {"Al": 3.63, "Lu": 3.63}, "method": "Learned potentials made this structure. NEP89 quenched the two films, and PET-MAD relaxed them, and then, with every mass set to 25 u, melted the middle of the stack at 5000 K, held it at 3200 K for 4.5 ps, cooled it to 1400 K in 9 ps and then to 100 K, and relaxed it. r²SCAN at 500 eV (PAW, Γ point, dipole correction) then relaxed it for up to 12 steps, towards 0.12 eV/Å. Atoms tagged 0 stayed where the potentials put them, and those tagged 2 moved as one body. The undoped stacks' and crystalline oxides' values were calculated beforehand in the DFT code, with the same PAW files. A threshold shift is the vacuum step of a blank, which is the same stack with a layer of HfO₂, less this stack's.", "check_against_measurements": "This method missed its check: for six elements, differences between mean shifts were 0.32 V off, where 0.25 was allowed and predicting no change gives 0.44. That supports a large change's direction, and not its size. The other quantities are unchecked. Measured with Al alone, in other stacks: +40 mV for each 10¹⁴/cm² (Suarez-Segovia et al., IEEE Electron Device Letters), and +0.12 V for 0.56 nm of its oxide (Zheng et al., IEEE Transactions on Electron Devices, 2022). No measured shift was compared for Lu.", "limits": "There is no silicon channel, gate metal or fixed charge, and the layer was put at the interface by hand. The potentials have no explicit long-range electrostatics. PET-MAD's energies favour large dipoles more than r²SCAN's do, so it probably exaggerates differences between layers. The slab's free faces can set its gap. The melt's height is fixed by an assumed volume for each oxide, which the added thickness mostly repeats.", "note": "This is one small glass. Its step scatters from glass to glass by 0.6 to 1.2 V, depending on the layer, so only the mean of many is a prediction. A state's shares are as the DFT code divides it among the atoms, and another division would give other shares.", "zero_of_the_shifts": "The blank only adds HfO₂ to HfO₂, which should shift nothing, yet its vacuum step lies 0.26 ± 0.05 V from that of the stack with no layer, for an unknown cause. So the zero of these shifts is unsure by about that much, and those from the blank were mostly more negative than the measured ones. This layer's mean shift is negative from the blank and positive from the stack with no layer, so the calculation doesn't show which way it moves a threshold.", "threshold_shift_of_all_cells_V": {"mean": -0.135, "standard_error": 0.084, "cells": 128, "mean_from_the_stack_with_no_layer": 0.13}, "r2SCAN": {"vacuum_step_hafnia_less_silica_eV": 0.323, "slab_gap_eV": 3.704, "highest_filled_state_shares": {"Si": 0.0, "O": 0.96, "Hf": 0.04, "Al": 0.0, "Lu": 0.0}, "lowest_empty_state_shares": {"Si": 0.17, "O": 0.65, "Hf": 0.1, "Al": 0.03, "Lu": 0.05}, "threshold_shift_V": -1.796, "largest_force_left_eV_per_angstrom": 0.059, "dopants": {"Al": {"effective_coordination_number": 4.36, "oxygen_bond_angstrom": 1.81, "share_of_its_oxygens_on_Si": 0.23, "share_of_its_oxygens_on_Hf": 0.62}, "Lu": {"effective_coordination_number": 5.05, "oxygen_bond_angstrom": 2.18, "share_of_its_oxygens_on_Si": 0.6, "share_of_its_oxygens_on_Hf": 0.6}}, "Si_O_Si_bridges": 37, "oxygens_on_one_Si": 21, "O_O_bonds": 0}, "structure_from_the_learned_potentials": {"cell_angstrom": [10.5, 10.5, 28.0], "elements": "Si Si O O O O O Si O O Si O O O Si O O O Si O O Si Si O O O O Si O O O O Si O Si O Si O Si O O O O O Si O Si Si Si O O Si Si O O O O O O Si O O O O O Si O Si Si O Si O O O O Hf O Hf Hf Hf O O O O O O Hf Hf Hf O O O Hf Hf Hf O O O O O Hf O O O O Hf Hf O O Hf O Hf O O O Hf Hf O O O Hf Hf O O Hf O Hf Hf O Hf O Hf O O O O O O O O O O O O Al O O O Lu O O Al O O O Al O Lu Lu O Al O O Lu", "tags": "00011101010000001100100100011011000111101101111110000000010110110001011022212212211211211212211211212222111122221212121212111122212211111111222211111111111111111111", "positions_angstrom": [[7.484, 8.54, 6.078], [7.099, 0.85, 6.066], [1.597, 6.34, 5.735], [6.075, 0.294, 14.351], [3.884, 10.084, 12.256], [7.44, 9.504, 12.3], [4.735, 9.194, 8.744], [2.218, 0.846, 15.554], [6.748, 2.186, 5.2], [1.619, 2.531, 10.011], [2.865, 2.581, 6.203], [6.34, 3.605, 7.31], [8.898, 7.745, 6.124], [1.711, 3.65, 5.766], [1.023, 4.974, 6.377], [5.766, 0.5, 6.966], [3.786, 6.327, 10.64], [0.337, 2.875, 13.991], [5.43, 6.338, 5.841], [4.28, 2.982, 5.562], [9.971, 2.584, 11.49], [6.027, 9.98, 8.216], [9.657, 0.68, 7.896], [5.95, 7.637, 10.929], [5.428, 6.012, 7.456], [2.886, 7.628, 7.692], [1.308, 4.886, 7.979], [5.435, 6.09, 10.78], [1.143, 6.613, 10.252], [9.919, 5.189, 6.185], [6.726, 10.065, 9.753], [8.097, 1.361, 13.387], [6.574, 5.019, 8.093], [10.076, 2.051, 8.691], [5.82, 3.424, 5.769], [3.816, 3.799, 10.145], [7.099, 8.765, 10.681], [5.478, 5.174, 12.129], [2.51, 7.278, 10.968], [6.456, 7.503, 5.412], [1.178, 0.499, 16.753], [10.118, 4.5, 9.76], [7.07, 8.876, 7.626], [2.294, 7.599, 12.487], [4.221, 1.021, 11.641], [6.278, 5.225, 9.677], [9.403, 3.239, 17.347], [6.809, 0.503, 12.916], [9.032, 8.937, 13.032], [3.097, 2.569, 7.802], [2.08, 8.963, 5.606], [1.762, 10.338, 6.436], [2.645, 7.499, 6.088], [8.332, 1.097, 7.086], [2.472, 10.2, 7.88], [7.482, 9.965, 5.266], [10.321, 6.966, 8.136], [2.446, 8.672, 10.054], [4.007, 6.961, 5.398], [0.483, 5.688, 9.09], [2.584, 2.418, 15.642], [2.395, 1.121, 5.682], [9.576, 10.035, 8.968], [3.874, 1.185, 10.03], [0.201, 0.15, 6.766], [9.241, 6.435, 7.014], [7.943, 5.784, 7.706], [0.049, 2.887, 9.996], [3.154, 8.936, 8.614], [9.02, 7.383, 12.993], [3.136, 2.543, 9.43], [5.884, 4.93, 5.114], [5.564, 4.132, 20.87], [5.566, 7.633, 20.863], [8.092, 0.639, 21.064], [7.732, 0.559, 18.575], [8.089, 7.637, 21.061], [4.308, 0.632, 22.447], [5.389, 9.693, 16.131], [9.557, 4.135, 22.459], [2.838, 7.63, 21.054], [6.896, 2.34, 19.211], [1.563, 5.801, 19.217], [0.317, 0.646, 20.866], [4.104, 3.758, 18.341], [1.306, 8.158, 16.444], [4.309, 4.131, 22.453], [3.205, 4.147, 12.109], [9.971, 8.756, 16.377], [5.597, 2.385, 22.827], [1.557, 0.193, 14.19], [0.313, 4.133, 20.876], [9.558, 7.636, 22.448], [8.251, 6.499, 17.69], [2.145, 4.118, 18.384], [3.158, 2.378, 22.882], [1.573, 9.444, 19.176], [4.791, 9.599, 17.936], [0.349, 9.387, 22.81], [8.918, 7.053, 15.81], [1.726, 9.383, 21.343], [0.315, 7.632, 20.866], [2.842, 0.636, 21.057], [3.159, 9.381, 22.868], [8.412, 4.494, 17.756], [0.601, 0.672, 18.666], [6.019, 4.034, 18.485], [8.815, 2.631, 15.965], [8.408, 5.891, 22.881], [9.561, 0.637, 22.451], [5.568, 0.643, 20.868], [1.722, 2.383, 21.356], [3.65, 7.252, 18.331], [5.597, 9.384, 22.815], [5.612, 5.383, 16.685], [6.974, 5.885, 21.352], [1.39, 4.231, 15.116], [8.089, 4.136, 21.073], [6.003, 2.789, 16.794], [3.159, 5.886, 22.879], [5.418, 7.914, 18.776], [6.976, 9.387, 21.351], [1.677, 2.291, 19.155], [4.82, 8.05, 15.013], [7.081, 2.0, 15.339], [7.036, 9.328, 19.263], [4.306, 7.63, 22.442], [1.721, 5.88, 21.355], [8.41, 9.386, 22.879], [1.715, 7.622, 18.36], [0.348, 5.888, 22.827], [6.973, 2.387, 21.358], [6.716, 6.051, 19.094], [6.962, 6.081, 14.4], [3.174, 4.588, 14.105], [3.611, 10.468, 15.575], [9.428, 2.018, 18.443], [7.045, 0.351, 16.715], [10.074, 9.661, 12.011], [6.05, 3.373, 14.243], [8.41, 2.385, 22.886], [5.597, 5.884, 22.819], [0.349, 2.382, 22.83], [2.838, 4.132, 21.07], [8.844, 6.126, 14.196], [8.417, 7.97, 10.354], [2.553, 4.969, 16.612], [9.446, 10.059, 17.876], [4.361, 3.853, 15.82], [8.487, 4.635, 12.998], [1.317, 4.506, 12.051], [10.215, 4.066, 12.761], [0.403, 3.796, 17.075], [6.61, 7.802, 16.959], [9.307, 9.599, 14.494], [6.735, 4.683, 13.306], [3.47, 2.224, 12.43], [3.088, 9.054, 13.811], [10.314, 8.626, 10.124], [9.869, 7.456, 18.111], [5.885, 6.753, 15.632], [10.476, 5.378, 14.315], [5.866, 1.188, 11.827], [10.285, 1.067, 13.202]]}, "structure_after_r2SCAN": {"cell_angstrom": [10.5, 10.5, 28.0], "elements": "Si Si O O O O O Si O O Si O O O Si O O O Si O O Si Si O O O O Si O O O O Si O Si O Si O Si O O O O O Si O Si Si Si O O Si Si O O O O O O Si O O O O O Si O Si Si O Si O O O O Hf O Hf Hf Hf O O O O O O Hf Hf Hf O O O Hf Hf Hf O O O O O Hf O O O O Hf Hf O O Hf O Hf O O O Hf Hf O O O Hf Hf O O Hf O Hf Hf O Hf O Hf O O O O O O O O O O O O Al O O O Lu O O Al O O O Al O Lu Lu O Al O O Lu", "tags": "00011101010000001100100100011011000111101101111110000000010110110001011022212212211211211212211211212222111122221212121212111122212211111111222211111111111111111111", "positions_angstrom": [[7.484, 8.54, 6.078], [7.099, 0.85, 6.066], [1.597, 6.34, 5.735], [6.142, 0.342, 14.237], [3.937, 10.061, 12.213], [7.492, 9.531, 12.225], [4.735, 9.194, 8.744], [2.322, 0.916, 15.422], [6.748, 2.186, 5.2], [1.644, 2.54, 9.973], [2.865, 2.581, 6.203], [6.34, 3.605, 7.31], [8.898, 7.745, 6.124], [1.711, 3.65, 5.766], [1.023, 4.974, 6.377], [5.766, 0.5, 6.966], [3.806, 6.342, 10.597], [0.44, 2.934, 13.906], [5.43, 6.338, 5.841], [4.28, 2.982, 5.562], [10.025, 2.615, 11.463], [6.027, 9.98, 8.216], [9.657, 0.68, 7.896], [5.963, 7.67, 10.898], [5.428, 6.012, 7.456], [2.886, 7.628, 7.692], [1.308, 4.886, 7.979], [5.457, 6.127, 10.75], [1.164, 6.61, 10.224], [9.919, 5.189, 6.185], [6.74, 10.094, 9.723], [8.152, 1.408, 13.243], [6.574, 5.019, 8.093], [10.076, 2.051, 8.691], [5.82, 3.424, 5.769], [3.889, 3.789, 10.079], [7.124, 8.784, 10.635], [5.512, 5.21, 12.084], [2.519, 7.268, 10.952], [6.456, 7.503, 5.412], [1.248, 0.554, 16.582], [10.108, 4.504, 9.734], [7.07, 8.876, 7.626], [2.293, 7.596, 12.463], [4.256, 1.001, 11.601], [6.301, 5.242, 9.667], [9.514, 3.264, 17.182], [6.863, 0.548, 12.808], [9.099, 9.015, 12.932], [3.097, 2.569, 7.802], [2.08, 8.963, 5.606], [1.762, 10.338, 6.436], [2.645, 7.499, 6.088], [8.332, 1.097, 7.086], [2.472, 10.2, 7.88], [7.482, 9.965, 5.266], [10.321, 6.966, 8.136], [2.452, 8.669, 10.048], [4.007, 6.961, 5.398], [0.483, 5.688, 9.085], [2.692, 2.486, 15.52], [2.395, 1.121, 5.682], [9.578, 10.023, 8.947], [3.876, 1.16, 9.995], [0.201, 0.15, 6.766], [9.241, 6.435, 7.014], [7.943, 5.784, 7.706], [0.078, 2.901, 9.972], [3.154, 8.936, 8.614], [9.165, 7.463, 12.844], [3.166, 2.533, 9.418], [5.884, 4.93, 5.114], [5.683, 4.168, 20.675], [5.686, 7.668, 20.669], [8.211, 0.674, 20.87], [7.85, 0.596, 18.43], [8.208, 7.672, 20.866], [4.427, 0.668, 22.253], [5.482, 9.746, 16.021], [9.677, 4.17, 22.264], [2.957, 7.665, 20.86], [7.02, 2.386, 19.027], [1.695, 5.861, 19.037], [0.436, 0.681, 20.671], [4.22, 3.827, 18.156], [1.459, 8.227, 16.22], [4.428, 4.166, 22.258], [3.294, 4.151, 12.046], [10.114, 8.821, 16.241], [5.717, 2.42, 22.632], [1.66, 0.259, 14.059], [0.432, 4.168, 20.682], [9.677, 7.671, 22.253], [8.39, 6.547, 17.51], [2.26, 4.159, 18.248], [3.277, 2.414, 22.687], [1.707, 9.468, 18.967], [4.901, 9.638, 17.817], [0.468, 9.422, 22.616], [9.042, 7.121, 15.636], [1.845, 9.418, 21.148], [0.435, 7.667, 20.671], [2.961, 0.671, 20.862], [3.278, 9.416, 22.674], [8.527, 4.537, 17.548], [0.72, 0.703, 18.51], [6.142, 4.083, 18.333], [8.926, 2.63, 15.809], [8.527, 5.926, 22.686], [9.68, 0.672, 22.256], [5.688, 0.678, 20.673], [1.841, 2.418, 21.161], [3.802, 7.283, 18.12], [5.716, 9.419, 22.62], [5.741, 5.457, 16.518], [7.093, 5.92, 21.158], [1.488, 4.311, 15.01], [8.208, 4.171, 20.878], [6.102, 2.847, 16.65], [3.278, 5.921, 22.684], [5.564, 7.938, 18.604], [7.096, 9.422, 21.156], [1.805, 2.316, 18.97], [4.907, 8.1, 14.883], [7.163, 2.043, 15.218], [7.167, 9.349, 19.078], [4.426, 7.665, 22.248], [1.84, 5.915, 21.16], [8.53, 9.421, 22.684], [1.884, 7.655, 18.146], [0.467, 5.923, 22.632], [7.093, 2.422, 21.163], [6.86, 6.09, 18.913], [7.075, 6.168, 14.234], [3.273, 4.659, 13.994], [3.7, 10.526, 15.474], [9.55, 2.065, 18.29], [7.126, 0.413, 16.586], [10.11, 9.758, 11.901], [6.152, 3.428, 14.113], [8.529, 2.42, 22.692], [5.716, 5.919, 22.625], [0.469, 2.418, 22.635], [2.957, 4.167, 20.875], [8.949, 6.203, 14.037], [8.421, 7.974, 10.273], [2.645, 5.061, 16.491], [9.557, 10.102, 17.733], [4.458, 3.93, 15.717], [8.582, 4.706, 12.856], [1.411, 4.532, 11.94], [10.311, 4.123, 12.687], [0.511, 3.836, 16.92], [6.744, 7.868, 16.781], [9.381, 9.672, 14.388], [6.837, 4.735, 13.197], [3.527, 2.225, 12.378], [3.12, 9.034, 13.804], [10.337, 8.614, 10.103], [10.018, 7.498, 17.912], [6.0, 6.824, 15.476], [10.568, 5.434, 14.165], [5.901, 1.197, 11.718], [10.347, 1.126, 13.152]]}, "run_times": ["melt and quench of 2 cells with the learned potential PET-MAD, 64 runs (164 atoms): 1,995 to 9,779 s each on 4 vCPUs (AMD EPYC, Intel Xeon).", "r²SCAN relaxation, 128 runs (164 atoms): 112 to 1,323 s each on 16 vCPUs (AMD EPYC, Intel Xeon).", "HSE06 single point, 4 runs (164 atoms): 465 to 847 s each on 16 vCPUs (AMD EPYC, Intel Xeon)."]}